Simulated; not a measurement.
{"material": "amorphous Sc₀.₉Al₀.₁O₁.₅ on monolayer MoS₂", "family": "amorphous insulators on monolayer channels", "design": {"channel": "MoS2", "host": "Sc", "guest": "Al", "share": 0.1, "nitrogen": 0}, "what": "one cell of amorphous Sc₀.₉Al₀.₁O₁.₅", "formula": "Al4Sc38O63", "method": "Quenched from the melt with the learned potential PET-MAD, which also gave the vibrations, and relaxed with its cell in r²SCAN (our DFT code). The gap with vibrations is from one snapshot, so its difference from the gap at rest is noisy. A gap is at Γ. It passes over one filled level for every 20 anions, and up to as many empty ones that are spread over fewer than ten atoms. Our DFT code is version 0.2.0, and VASP is version 6.6.1, in our patched build r10. PET-MAD gives forces in two ways, as the gradient of its energy and by a quicker direct prediction, which needn't agree with it. This cell was quenched with the gradient, and the glasses in the method's own check against measurements with the direct forces. The optical permittivity is from r²SCAN in VASP.", "check_against_measurements": {"summary": "This method failed its check, against 20 barriers for holes by photoemission on MoS₂ and WS₂ of one or more layers. A change of insulator was 1.31 eV off (root mean square), where 0.5 was allowed and predicting no change gives 1.28. The values were 1.0 eV off, and the worst, one each of TiO₂ and ZnO, 2.5 eV. Three changes of channel on silica were 0.95 eV off, against 0.57. Six conduction edges by internal photoemission were from 0.4 eV too low to 1.4 eV too high. These figures are from before hydrogen was tethered to the anions in the melt. The channel's gap, which the barrier for electrons subtracts, is unchecked, as are the density, the permittivity and the bonds.", "properties": {}}, "caveats": ["By our own rule, a cell is partly crystallised if its cations' strongest Bragg peak is over half a perfect crystal's. Glassy ones have 0.15 to 0.4 of it, and some lie between.", "The hybrid's gaps of these glasses can miss those of real films by about 2 eV either way. Silica's is 9.9 eV against a measured 8.9 (Afanas'ev and Stesmans, 2000)."], "quench_ps": 13.8, "partly_crystallised": false, "density_g_cm3": 3.604, "optical_permittivity_zz": 4.071, "gap_ev": {"r2scan": 4.458, "hse06": 5.615, "dielectric_dependent_pbe0": 6.325, "dielectric_dependent_pbe0_with_vibrations": 5.959}, "cations": {"Al": {"anions_around": 4.75, "median_bond_angstrom": 1.802}, "Sc": {"anions_around": 5.816, "median_bond_angstrom": 2.095}}, "largest_force_left_ev_angstrom": 0.032, "structure_from_learned_potential": {"lattice_angstrom": [[10.947, 0.0, 0.0], [0.0, 10.947, 0.0], [0.0, 0.0, 10.947]], "sites_fractional": [["Sc", 0.1164, 0.1474, 0.3137], ["O", 0.6519, 0.5664, 0.119], ["O", 0.9899, 0.7258, 0.5786], ["Sc", 0.727, 0.4215, 0.4887], ["Sc", 0.8074, 0.6533, 0.1377], ["O", 0.7355, 0.3558, 0.3002], ["O", 0.9019, 0.48, 0.4476], ["Sc", 0.2441, 0.5136, 0.2168], ["O", 0.7608, 0.8446, 0.4917], ["O", 0.0876, 0.0842, 0.936], ["O", 0.781, 0.8523, 0.106], ["O", 0.36, 0.0653, 0.5086], ["O", 0.2223, 0.4003, 0.0565], ["O", 0.5578, 0.6643, 0.7858], ["Sc", 0.4524, 0.9901, 0.338], ["Al", 0.6195, 0.3616, 0.8172], ["Sc", 0.7297, 0.6247, 0.7436], ["O", 0.0193, 0.2415, 0.6419], ["Sc", 0.4123, 0.4968, 0.4811], ["Sc", 0.9153, 0.1417, 0.5044], ["O", 0.0869, 0.447, 0.2822], ["Sc", 0.1154, 0.8062, 0.2625], ["Sc", 0.6138, 0.714, 0.4481], ["Sc", 0.1667, 0.9227, 0.8345], ["O", 0.2958, 0.1492, 0.7484], ["O", 0.5333, 0.1608, 0.3538], ["O", 0.7479, 0.2453, 0.8318], ["Sc", 0.5931, 0.4372, 0.2267], ["O", 0.9872, 0.3119, 0.8818], ["O", 0.2833, 0.5739, 0.3856], ["O", 0.179, 0.7788, 0.6953], ["O", 0.0799, 0.0461, 0.4659], ["Sc", 0.7003, 0.1706, 0.995], ["Sc", 0.3805, 0.3117, 0.7333], ["O", 0.4018, 0.3784, 0.2574], ["Sc", 0.1491, 0.2605, 0.9635], ["O", 0.7264, 0.6999, 0.3121], ["O", 0.8548, 0.0474, 0.3529], ["O", 0.2208, 0.3734, 0.8056], ["Sc", 0.1913, 0.1432, 0.5947], ["Al", 0.7467, 0.9217, 0.6324], ["O", 0.6301, 0.9668, 0.2698], ["Al", 0.4584, 0.966, 0.5901], ["Sc", 0.1978, 0.6486, 0.5322], ["Sc", 0.9263, 0.3487, 0.2154], ["Sc", 0.0825, 0.8845, 0.5625], ["O", 0.9463, 0.7552, 0.2944], ["Sc", 0.552, 0.5841, 0.9629], ["O", 0.837, 0.0567, 0.6597], ["O", 0.5727, 0.5211, 0.403], ["Sc", 0.3963, 0.7348, 0.7439], ["Sc", 0.0127, 0.6902, 0.7703], ["Sc", 0.2553, 0.5192, 0.9189], ["Sc", 0.9506, 0.1367, 0.7986], ["O", 0.3959, 0.5516, 0.0707], ["O", 0.7231, 0.6131, 0.5589], ["O", 0.3958, 0.3329, 0.5534], ["O", 0.78, 0.8143, 0.7486], ["O", 0.4009, 0.9198, 0.732], ["O", 0.3306, 0.1784, 0.0038], ["O", 0.3044, 0.9307, 0.9594], ["O", 0.307, 0.6905, 0.89], ["O", 0.5868, 0.3045, 0.079], ["O", 0.8485, 0.0438, 0.9357], ["O", 0.5747, 0.0365, 0.9809], ["O", 0.5284, 0.7609, 0.016], ["O", 0.4624, 0.4199, 0.8754], ["O", 0.9005, 0.5329, 0.7356], ["Sc", 0.8768, 0.6603, 0.4526], ["O", 0.9737, 0.2625, 0.3769], ["O", 0.0165, 0.8355, 0.8861], ["Sc", 0.0527, 0.4109, 0.7236], ["Sc", 0.589, 0.9033, 0.1007], ["O", 0.7482, 0.2266, 0.4992], ["O", 0.8402, 0.6683, 0.9427], ["Sc", 0.409, 0.3376, 0.0625], ["O", 0.1805, 0.8061, 0.431], ["O", 0.8954, 0.4904, 0.1069], ["O", 0.1005, 0.9777, 0.1846], ["O", 0.119, 0.4818, 0.5644], ["O", 0.8153, 0.1814, 0.1408], ["O", 0.1908, 0.2659, 0.4414], ["O", 0.2979, 0.1141, 0.2713], ["Sc", 0.3743, 0.2398, 0.39], ["Sc", 0.8384, 0.8524, 0.9224], ["O", 0.0591, 0.2199, 0.1401], ["O", 0.3648, 0.6164, 0.6087], ["Sc", 0.9636, 0.0724, 0.0831], ["O", 0.639, 0.3774, 0.6549], ["Sc", 0.4228, 0.0634, 0.8628], ["O", 0.5268, 0.2094, 0.7912], ["Sc", 0.2708, 0.0327, 0.108], ["Sc", 0.8882, 0.4834, 0.9245], ["Sc", 0.676, 0.1827, 0.6645], ["Al", 0.0603, 0.3959, 0.4347], ["O", 0.081, 0.5542, 0.8694], ["O", 0.4877, 0.8548, 0.4736], ["O", 0.7005, 0.4858, 0.8805], ["O", 0.3998, 0.9067, 0.1788], ["Sc", 0.7943, 0.8839, 0.3054], ["O", 0.2044, 0.6914, 0.1563], ["O", 0.6084, 0.0092, 0.6331], ["Sc", 0.3505, 0.7553, 0.0567], ["Sc", 0.7112, 0.1647, 0.3136], ["O", 0.0882, 0.015, 0.6982]]}, "structure_after_r2scan": {"lattice_angstrom": [[10.819, 0.27, 0.275], [0.27, 11.052, 0.052], [0.275, 0.052, 10.896]], "sites_fractional": [["Sc", 0.1151, 0.1517, 0.3106], ["O", 0.6567, 0.5807, 0.1049], ["O", 0.0046, 0.7257, 0.5804], ["Sc", 0.7243, 0.431, 0.4761], ["Sc", 0.8074, 0.6572, 0.1292], ["O", 0.7267, 0.3678, 0.2899], ["O", 0.9018, 0.4752, 0.4303], ["Sc", 0.2492, 0.5232, 0.2116], ["O", 0.7562, 0.8394, 0.4987], ["O", 0.0837, 0.0996, 0.9279], ["O", 0.7785, 0.8539, 0.1128], ["O", 0.3569, 0.0525, 0.5078], ["O", 0.2302, 0.4123, 0.0451], ["O", 0.5566, 0.675, 0.777], ["Sc", 0.432, 0.9551, 0.3565], ["Al", 0.6161, 0.3602, 0.8455], ["Sc", 0.7313, 0.6352, 0.7381], ["O", 0.0161, 0.2457, 0.638], ["Sc", 0.4118, 0.4864, 0.4812], ["Sc", 0.9091, 0.1432, 0.5026], ["O", 0.0967, 0.444, 0.281], ["Sc", 0.1325, 0.8271, 0.2734], ["Sc", 0.6157, 0.7225, 0.4387], ["Sc", 0.1708, 0.9254, 0.8294], ["O", 0.3232, 0.1467, 0.7307], ["O", 0.541, 0.1105, 0.3316], ["O", 0.7586, 0.2447, 0.8237], ["Sc", 0.5792, 0.4657, 0.2164], ["O", 0.9841, 0.3237, 0.8791], ["O", 0.2882, 0.5707, 0.3833], ["O", 0.1858, 0.7796, 0.698], ["O", 0.0763, 0.047, 0.4593], ["Sc", 0.6911, 0.1562, 0.9871], ["Sc", 0.4025, 0.3104, 0.7234], ["O", 0.4217, 0.3556, 0.253], ["Sc", 0.1443, 0.27, 0.9645], ["O", 0.7686, 0.6836, 0.3145], ["O", 0.8329, 0.0487, 0.3622], ["O", 0.2246, 0.3611, 0.791], ["Sc", 0.1953, 0.1476, 0.5955], ["Al", 0.7419, 0.9264, 0.6338], ["O", 0.597, 0.8631, 0.3046], ["Al", 0.4495, 0.9683, 0.6114], ["Sc", 0.1958, 0.6469, 0.5343], ["Sc", 0.9316, 0.378, 0.2294], ["Sc", 0.0876, 0.8889, 0.5602], ["O", 0.9685, 0.7925, 0.3356], ["Sc", 0.5394, 0.5937, 0.9543], ["O", 0.8337, 0.0564, 0.6549], ["O", 0.5678, 0.5378, 0.3956], ["Sc", 0.3941, 0.7319, 0.7235], ["Sc", 0.0082, 0.6965, 0.7746], ["Sc", 0.2622, 0.5116, 0.8917], ["Sc", 0.9432, 0.1521, 0.7976], ["O", 0.4215, 0.5371, 0.1034], ["O", 0.7236, 0.6087, 0.5548], ["O", 0.4109, 0.3152, 0.5363], ["O", 0.7823, 0.8209, 0.7496], ["O", 0.3859, 0.9173, 0.7519], ["O", 0.3255, 0.1799, 0.0031], ["O", 0.291, 0.9274, 0.9684], ["O", 0.3354, 0.6737, 0.8941], ["O", 0.5984, 0.3212, 0.0265], ["O", 0.8489, 0.0454, 0.9325], ["O", 0.5642, 0.0278, 0.0001], ["O", 0.5239, 0.7661, 0.0174], ["O", 0.4484, 0.4283, 0.8759], ["O", 0.9022, 0.5375, 0.7309], ["Sc", 0.8867, 0.6588, 0.4589], ["O", 0.9726, 0.2635, 0.3774], ["O", 0.0173, 0.8438, 0.8862], ["Sc", 0.0555, 0.4142, 0.7171], ["Sc", 0.5806, 0.8886, 0.1183], ["O", 0.7399, 0.2427, 0.4997], ["O", 0.8487, 0.6749, 0.9315], ["Sc", 0.4125, 0.337, 0.0573], ["O", 0.2078, 0.814, 0.4361], ["O", 0.9062, 0.499, 0.0995], ["O", 0.0981, 0.9933, 0.1846], ["O", 0.1147, 0.4826, 0.553], ["O", 0.7902, 0.1594, 0.1397], ["O", 0.195, 0.2639, 0.4381], ["O", 0.2975, 0.1068, 0.2748], ["Sc", 0.3869, 0.2223, 0.3798], ["Sc", 0.8359, 0.8613, 0.9228], ["O", 0.046, 0.2328, 0.1371], ["O", 0.3489, 0.5854, 0.6236], ["Sc", 0.9604, 0.0829, 0.0806], ["O", 0.604, 0.3692, 0.6742], ["Sc", 0.4244, 0.0627, 0.8687], ["O", 0.5329, 0.204, 0.8205], ["Sc", 0.273, 0.0368, 0.1115], ["Sc", 0.8788, 0.4855, 0.9189], ["Sc", 0.67, 0.19, 0.6702], ["Al", 0.0677, 0.3888, 0.4339], ["O", 0.0899, 0.5558, 0.8494], ["O", 0.4743, 0.8306, 0.5254], ["O", 0.6959, 0.495, 0.8716], ["O", 0.3799, 0.8956, 0.189], ["Sc", 0.7984, 0.8798, 0.3142], ["O", 0.2018, 0.697, 0.1606], ["O", 0.5982, 0.0161, 0.6442], ["Sc", 0.3409, 0.7662, 0.052], ["Sc", 0.7085, 0.1802, 0.3139], ["O", 0.0987, 0.0196, 0.6926]]}, "run_times": ["r²SCAN and HSE06 on the channel in our DFT code, 2 runs (3 to 12 atoms): 8 to 30 s each on 16 vCPUs (AMD EPYC, Intel Xeon).", "melt and quench of the film with PET-MAD, 16 runs (132 atoms): 1,525 to 1,993 s each on 4 vCPUs (AMD EPYC).", "relaxation of the sheet on the film with PET-MAD and D3, 16 runs (168 atoms): 398 to 735 s each on 4 vCPUs (AMD EPYC).", "r²SCAN+rVV10 relaxation of the stack in our DFT code, 16 runs (168 atoms): 62 to 226 s each on 16 vCPUs (AMD EPYC, Intel Xeon).", "melt, quench and vibrations of the glass with PET-MAD, on its energy's gradient, 6 runs (105 atoms): 2,249 to 2,988 s each on 4 vCPUs (Intel Xeon).", "r²SCAN relaxation of the glass in our DFT code, 6 runs (105 atoms): 82 to 464 s each on 16 vCPUs (AMD EPYC, Intel Xeon).", "levels of the glass in our DFT code, once with HSE06 and twice with dielectric-dependent PBE0, 6 runs (105 atoms): 220 to 344 s each on 16 vCPUs (AMD EPYC)."]}